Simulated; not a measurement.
{"formula": "Na3MnF6", "space_group": "P2_1/c", "property": "dielectric response", "method": {"name": "r²SCAN+U (U = 1.7 eV on Mn) finite displacements for the vibrations and the Born charges, by forces and Berry phases, and HSE06 perturbation theory for the electronic permittivity, at 0 K, in its magnetic order", "program": "dft", "known_error": "In our tests of this method on magnetic insulators in which HSE06 gave a value, most of them with a U, the electronic permittivity was typically 5% from the measured one (12 crystals, whose mean errors reached 10%), and the static one typically 7% (15, many measured at room temperature, whose mean errors reached 21%)."}, "notes": ["Perturbation theory here doesn't take r²SCAN with spin, so the electronic permittivity is HSE06's, on the same structure.", "The indices and the reflectance, at normal incidence, hold well below the gap and above the vibrations, and the polarisability is by Clausius and Mossotti's relation. A single permittivity is a mean over directions, and the single index and the reflectance follow from the mean electronic permittivity. The principal indices are listed lowest first, and the birefringence is their spread.", "Tensors have x along a and y in the plane of a and b, and a Born tensor is that of the atom at its site's listed position, with a row for each direction of the field. An element's sites are numbered in the structure's order.", "The listed frequencies are harmonic, at Γ and transverse, with each degenerate set given once. Stability away from Γ wasn't calculated.", "The remaining notes are on the crystal's structure and ground state.", "In our tests on five chlorides and bromides, the gap in r²SCAN with a U was up to 1.5 eV too narrow. We have tested no fluoride, whose gap may be several eV too narrow.", "r²SCAN+U can choose the wrong magnetic order, or give one to a crystal that really has none."], "caution": "The crystal's structure or ground state is in some doubt; see the notes after the results.", "structure": {"cell": {"a": 5.409, "b": 5.65, "c": 9.596, "beta": 122.46}, "sites": [["Na", "2a", 0, 0, 0], ["Na", "4e", 0.2669, 0.0608, 0.7528], ["Mn", "2d", 0.5, 0, 0.5], ["F", "4e", 0.1391, 0.0599, 0.2628], ["F", "4e", 0.2816, 0.6754, 0.0609], ["F", "4e", 0.4034, 0.2217, 0.0694]], "relaxed_in": "r²SCAN+U (U = 1.7 eV on Mn)", "starting_structure": "a measured one from the Crystallography Open Database"}, "values": {"static_permittivity": 6.59, "electronic_permittivity": 2.0, "ionic_permittivity": 4.59, "refractive_index": 1.42, "principal_refractive_indices": [1.391, 1.426, 1.429], "birefringence": 0.038, "reflectance_below_the_gap": 0.03, "electronic_polarisability_Å3_per_formula_unit": 7.41, "static_permittivity_tensor": [[5.02, 0, 0.32], [0, 5.29, 0], [0.32, 0, 9.47]], "electronic_permittivity_tensor": [[2.02, 0, -0.04], [0, 2.03, 0], [-0.04, 0, 1.96]], "born_charges_e": [{"site": "Na1", "mean": 1.12, "tensor": [[1.13, -0.06, 0.08], [0.06, 1.16, 0.01], [-0.07, 0.04, 1.06]]}, {"site": "Na2", "mean": 1.07, "tensor": [[1.06, -0.02, -0.05], [-0.04, 1.07, 0.03], [0.01, 0.05, 1.07]]}, {"site": "Mn", "mean": 2.85, "tensor": [[2.9, -0.01, -0.14], [0.05, 2.93, -0.04], [-0.11, 0.01, 2.72]]}, {"site": "F1", "mean": -1.05, "tensor": [[-0.93, 0.03, -0.2], [0, -0.86, 0.11], [-0.2, 0.09, -1.36]]}, {"site": "F2", "mean": -0.99, "tensor": [[-1.27, 0.39, 0.16], [0.4, -0.94, -0.15], [0.16, -0.12, -0.77]]}, {"site": "F3", "mean": -1.01, "tensor": [[-0.88, -0.36, 0.12], [-0.35, -1.32, 0.23], [0.12, 0.23, -0.83]]}], "infrared_active_frequencies_cm-1": [69, 78, 119, 127, 140, 142, 154, 162, 165, 174, 191, 204, 217, 221, 230, 237, 243, 251, 257, 265, 279, 296, 297, 313, 320, 321, 334, 366, 394, 537, 539, 573, 580], "permittivity_that_each_adds": [1.28, 0.06, 0.01, 0.21, 0.06, 0.32, 0.17, 0.53, 0.07, 0.0, 0.03, 0.07, 0.11, 0.01, 0.12, 0.07, 0.19, 0.15, 0.01, 0.02, 0.09, 0.09, 0.19, 0.03, 0.0, 0.06, 0.0, 0.29, 0.0, 0.09, 0.18, 0.09, 0.01], "other_optical_frequencies_cm-1": [80, 86, 89, 126, 142, 147, 157, 162, 177, 206, 207, 219, 238, 253, 254, 278, 294, 300, 308, 314, 346, 395, 537, 539], "highest_polar_longitudinal_frequency_cm-1": 640}, "ground_state": {"method": "r²SCAN+U", "program": "dft", "energy_above_hull_meV_per_atom": 0, "magnetic_order": "ferromagnetic", "kind_of_order_is_decided_in_this_method": false}, "notes_on_the_results": {"notes": ["Of the 4.59 that the ions add to the mean permittivity, 1.28 comes from the vibration at 69 cm⁻¹ (kinetic energy 56% F, 24% Mn and 19% Na) and 0.53 from that at 162 cm⁻¹ (48% F and 43% Na). The polar vibrations' mean frequency, weighted by what each adds and taken over inverse squares, is 113 cm⁻¹.", "The lowest optical vibration's kinetic energy is 56% F, 24% Mn and 19% Na, and the highest one's 58% F and 42% Mn.", "The structure's symmetry forbids piezoelectricity.", "For comparison, the crystal was relaxed again and calculated wholly in PBEsol, with a U of 3.9 eV on Mn. Its volume there is 2.3% larger. Its gap on the k-mesh is then 1.78 eV. That gives a mean electronic permittivity of 2.15 and a static one of 7.64, with the lowest vibration at 62 cm⁻¹. That relaxation, and any run in PBEsol with phonons or Berry phases, count in this record's times, but not in its values.", "The remaining notes are on the crystal's structure and ground state.", "The magnetic order is undecided, since the lowest states are too close to rank with confidence."]}, "run_times": {"this_property": ["r²SCAN+U finite-difference Γ-point phonons with their ground state (20 atoms, 60 k-points, spin-polarised): 3.1 min on 16 vCPUs (AMD EPYC).", "r²SCAN+U single point with Berry-phase polarisation, 31 runs (20 atoms, 120 k-points, spin-polarised): 13 to 60 s each on 16 vCPUs, summing to 16 min.", "HSE06 single point (20 atoms, 24 k-points, spin-polarised): 1.8 min on 16 vCPUs (AMD EPYC).", "HSE06 DFPT permittivity and Born charges with their ground state (20 atoms, 24 k-points, further k-points of its own for the field's response, spin-polarised): 6.4 min on 32 vCPUs (Intel Xeon).", "PBEsol+U single point, 4 runs (20 atoms, spin-polarised): from 7 s (24 k-points, light settings) to 20 s (36 k-points) on 4 vCPUs, summing to 52 s.", "PBEsol+U single point (20 atoms, 150 k-points, spin-polarised): 6 s on 16 vCPUs (AMD EPYC).", "PBEsol+U search for the lowest filling of the orbitals, 2 runs (20 atoms, 12 k-points, spin-polarised, light settings): 10 to 12 s each on 4 vCPUs (Intel Xeon).", "PBEsol+U relaxation (20 atoms, 36 k-points, spin-polarised, 7 steps): 11 s on 16 vCPUs (Intel Xeon).", "PBEsol+U single point with band energies, 2 runs (20 atoms, 150 k-points, spin-polarised): 9 s (bands at 25 k-points) and 27 s (bands at 94 k-points) on 16 vCPUs.", "PBEsol+U DFPT Γ-point phonons, permittivity and Born charges with their ground state (20 atoms, 60 k-points, further k-points of its own for the field's response, spin-polarised): 2.1 min on 16 vCPUs (Intel Xeon).", "Together these used 10 vCPU-hours."]}}